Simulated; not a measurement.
{"formula": "Pd7Zn3", "space_group": "C2/m", "property": "Bader charges", "method": {"name": "r²SCAN, with Bader's analysis of the density", "program": "our DFT code", "known_error": "In our tests on over 100 crystals, our DFT code's and VASP's mean charges of an element differed by 0.01 e in the median, and by about 0.3 e at most, in perchlorates, where our DFT code's match a calculation with all the electrons."}, "notes": ["Sites are numbered by element in the order of the structure's list, and are given only where an element's atoms differ by 0.05 e or more.", "A Bader charge is not an oxidation state: in a salt it's usually smaller, and in an alloy it also counts how the atoms share the space.", "Our own script averages the atoms' charges, and gives any maximum of the density on a bond between two like atoms of a non-metal or metalloid to those atoms.", "Electrons between the atoms, as in an electride, count as an atom's unless the density has a maximum there."], "values": {"mean_charges_e": {"Pd": -0.23, "Zn": 0.54}, "charges_of_unlike_sites_e": {"Pd1": -0.25, "Pd2": -0.27, "Pd3": -0.23, "Pd4": -0.19}, "mean_basin_volumes_Å3": {"Pd": 16.0, "Zn": 10.9}}, "structure": {"cell": {"a": 13.445, "b": 4.168, "c": 5.33, "beta": 104.7}, "sites": [["Pd", "2a", 0, 0, 0], ["Pd", "4i", 0.2056, 0, 0.6474], ["Pd", "4i", 0.3806, 0, 0.1187], ["Pd", "4i", 0.4127, 0, 0.6376], ["Zn", "2c", 0, 0, 0.5], ["Zn", "4i", 0.1934, 0, 0.1554]], "relaxed_in": "r²SCAN", "starting_structure": "a calculated one from the Alexandria database"}, "ground_state": {"method": "r²SCAN", "program": "our DFT code", "energy_above_hull_meV_per_atom": 20, "magnetic_order": "none"}, "run_times": {"this_property": ["Our DFT code, r²SCAN single point with Bader charges (10 atoms, 750 k-points): 22 s on 16 vCPUs (AMD EPYC)."]}}